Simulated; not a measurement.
{"formula": "CaLa2Sn", "space_group": "P4/mmm", "property": "electric field gradients and quadrupole couplings", "method": {"name": "r²SCAN", "program": "our DFT code", "known_error": "In our tests on 74 crystals, 83 quadrupole couplings of various elements lay typically 10% from the measured ones, and within 25% four times in five, though small ones can be far off."}, "notes": ["The gradients are for atoms at rest. Vzz is the tensor's principal value of largest size. A coupling is the size of eQVzz/h, for the isotope's tabulated quadrupole moment Q (Stone, IAEA, INDC(NDS)-0833, 2021).", "Spin–orbit coupling is left out, which can move the gradients at and beside Sn. In our tests it moved some heavy elements' by next to nothing, and Bi's in Bi₂Se₃ by over half."], "caution": "Some of these results are doubtful; see the notes after them.", "structure": {"cell": {"a": 5.018, "c": 5.102}, "sites": [["Ca", "1a", 0, 0, 0], ["La", "2e", 0, 0.5, 0.5], ["Sn", "1c", 0.5, 0.5, 0]], "relaxed_in": "r²SCAN", "starting_structure": "a calculated one from the Alexandria database"}, "values": {"sites": {"Ca": {"Vzz_1e21_V_per_m2": -0.16, "asymmetry": 0.0, "isotope": "43Ca", "quadrupole_coupling_size_MHz": 0.161, "highest_NQR_line_MHz": 0.034}, "La": {"Vzz_1e21_V_per_m2": 9.73, "asymmetry": 0.22, "Vzz_axis": "at right angles to c", "isotope": "139La", "quadrupole_coupling_size_MHz": 48.5, "highest_NQR_line_MHz": 10.3}, "Sn": {"Vzz_1e21_V_per_m2": -2.09, "asymmetry": 0.0}}}, "ground_state": {"method": "r²SCAN", "program": "our DFT code", "energy_above_hull_meV_per_atom": 82, "magnetic_order": "none"}, "repeats": [{"of": "a calculation of field gradients", "report": ["Electric field gradients at La, by VASP in r²SCAN, for the crystal at rest. Vzz is the tensor's principal value of largest size, in 10²¹ V/m², and η its asymmetry. C_Q is the size of eQVzz/h, for ¹³⁹La, which has spin 7/2 and Q = +206 mb. Every atom is held where it was in our DFT code's calculation of the field gradients.", "La: Vzz = +10.5 at right angles to c and η = 0.25, so ¹³⁹La has C_Q = 52.2 MHz and its highest NQR line at 11.1 MHz.", "Vzz at other sites: Ca −0.24, Sn −2.05.", "Spin–orbit coupling is left out, which can move the gradients at and beside Sn.", "In our tests in r²SCAN, gradients of over 10²¹ V/m² differed between the two codes by 2.5% in the median, and by 14% or more at one site in ten.", "The number of sites follows from the structure, which the repeat holds, so it isn't checked."]}], "notes_on_the_results": {"notes": ["At Ca and Sn, a coarser mesh of k-points may change the gradient by up to a quarter, or by 0.04 × 10²¹ V/m² where it is small."]}, "run_times": {"this_property": ["Our DFT code, r²SCAN single point with electric field gradients (4 atoms, 7,680 k-points): 22 s on 16 vCPUs (AMD EPYC).", "Our DFT code, r²SCAN single point with electric field gradients (4 atoms, 3,136 k-points): 28 s on 4 vCPUs (AMD EPYC).", "Together these used 7.7 vCPU-minutes."]}}